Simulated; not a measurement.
{"formula": "Rb2SeBr6", "space_group": "Fm-3m", "property": "electric field gradients and quadrupole couplings", "method": {"name": "r²SCAN+rVV10", "program": "dft", "known_error": "In our tests on 74 crystals, 83 quadrupole couplings of various elements lay typically 10% from the measured ones, and within 25% four times in five, though small ones can be far off."}, "notes": ["The gradients are for atoms at rest. Vzz is the tensor's principal value of largest size. A coupling is the size of eQVzz/h, for the isotope's tabulated quadrupole moment Q (Stone, IAEA, INDC(NDS)-0833, 2021).", "The remaining notes are on the crystal's structure and ground state.", "The gap of a halide in r²SCAN+rVV10 is typically 25 to 35% too narrow, by our tests."], "structure": {"cell": {"a": 10.466}, "sites": [["Rb", "8c", 0.25, 0.25, 0.25], ["Se", "4a", 0, 0, 0], ["Br", "24e", 0.2464, 0, 0]], "relaxed_in": "r²SCAN+rVV10", "starting_structure": "a calculated one, made by putting other elements into a structure from the Materials Project or the Crystallography Open Database and relaxing it with the learned potential PET-OMat"}, "values": {"sites": {"Rb": {"Vzz_1e21_V_per_m2": 0.0}, "Se": {"Vzz_1e21_V_per_m2": 0.0}, "Br": {"Vzz_1e21_V_per_m2": 47.0, "asymmetry": 0.0, "Vzz_axis": "along ⟨100⟩ (towards a neighbouring Se)", "isotope": "79Br", "quadrupole_coupling_size_MHz": 351, "highest_NQR_line_MHz": 175}}}, "ground_state": {"method": "r²SCAN+rVV10", "program": "dft", "energy_above_hull_meV_per_atom": 0, "magnetic_order": "none"}, "notes_on_the_results": {"notes": ["Among the atoms of Br, Vzz lies along 3 different directions.", "By Löwdin's projections, Br's p orbital along the axis of Vzz holds 1.49 electrons, and the two across it 1.95 each on average. These counts move charge from anions to cations, so they compare only between sites with like neighbours, and to about 0.03 electron. In our tests such counts followed large changes of a gradient, but not always those of about 10%.", "The remaining notes are on the crystal's structure and ground state.", "The crystal's relaxation began in space group I4/m with 9 atoms in the primitive cell, and ended within 0.03 Å of the higher symmetry of space group Fm-3m."]}, "run_times": {"this_property": ["r²SCAN+rVV10 single point with electric field gradients (9 atoms, 5×5×5 k-mesh): 6 s on 4 vCPUs (AMD EPYC).", "r²SCAN+rVV10 single point (9 atoms, 5×5×5 k-mesh): 7 s on 4 vCPUs (AMD EPYC).", "Together these used 52 vCPU-seconds."]}}